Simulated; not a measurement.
{"formula": "NaBaCrF6", "space_group": "P312", "property": "relaxed structure and formation energy", "method": {"name": "r²SCAN+U (U = 1 eV on Cr)", "program": "dft", "known_error": "On oxides and halides with a U in our tests, it missed measured formation enthalpies by 0.03 eV per atom and volumes by 1% on average. Its competing phases and elements may have used any of our builds. Put on one zero, their energies agreed within 0.13 meV per atom in nine of ten, but about one magnetic run in fifty ended in another state."}, "notes": ["A learned potential took the relaxation's first steps, and DFT finished it. No distortion of lower symmetry was looked for, except any that an order of spins or orbitals brings, so the crystal may be unstable against one.", "The hull is built from a list of measured and predicted phases of these elements, in the same method. Most of those were relaxed by a learned potential and then loosely by DFT, which in a few left the potential's cell as it was.", "The energies of the metals with a U, and of O₂, F₂ and Cl₂, each have a shift that is fitted to measured formation enthalpies.", "In our tests on fluorides of Cr and Co, the method favoured the metal's higher valence by about 0.2 eV per metal atom, which bears on the energy above the hull.", "The formation energy is relative to bcc Na, bcc Ba, Cr's fitted energy and F₂'s fitted energy.", "In our tests on five chlorides and bromides, the gap in r²SCAN with a U was up to 1.5 eV too narrow. We have tested no fluoride, whose gap may be several eV too narrow.", "r²SCAN+U can choose the wrong magnetic order, or give one to a crystal that really has none."], "caution": "Some of these results are doubtful; see the notes after them.", "structure": {"cell": {"a": 5.566, "c": 5.411}, "sites": [["Na", "1a", 0, 0, 0], ["Ba", "1d", "1/3", "2/3", 0.5], ["Cr", "1e", "2/3", "1/3", 0], ["F", "6l", 0.3785, 0.0568, 0.7968]], "relaxed_in": "r²SCAN+U (U = 1 eV on Cr)", "before_relaxation": {"source": "a calculated one from the Alexandria database", "space_group": "P312", "cell": {"a": 5.679, "c": 5.453}, "sites": [["Na", "1a", 0, 0, 0], ["Ba", "1d", "1/3", "2/3", 0.5], ["Cr", "1e", "2/3", "1/3", 0], ["F", "6l", 0.3787, 0.056, 0.795]]}}, "values": {"formation_energy_eV_per_atom": -3.46, "energy_above_hull_meV_per_atom": 29, "band_gap_eV": 4.2, "gap_is_direct": false, "least_direct_gap_eV": 4.24, "density_g_per_cm3": 3.73, "volume_Å3_per_atom": 16.13, "magnetic_order": "ferromagnetic", "kind_of_order_is_decided_in_this_method": false, "net_moment_μB_per_formula_unit": 3.0, "dimensions_of_bonding": 3, "is_polar": false, "nearest_neighbours_Å": {"Cr–F": 1.92, "Na–F": 2.25, "Ba–F": 2.61}, "neighbours": {"Na": "6 F at 2.25 Å [NaF₆ octahedron, angles 72 to 98°]", "Ba": "6 F at 2.61 Å [BaF₆ octahedron, angles 86 to 101°]", "Cr": "6 F at 1.92 Å [CrF₆ octahedron]", "F": "1 Cr at 1.92 Å, 1 Na at 2.25 Å and 1 Ba at 2.61 Å"}, "shortest_distances_of_other_pairs_Å": {"Na–Cr": 3.21}, "lowest_mixture_of_other_formulas": [{"formula": "BaCrF5", "space_group": "P2_12_12_1", "share_of_atoms": 0.518, "formation_energy_eV_per_atom": -3.615, "structure_is_from": "the Materials Project"}, {"formula": "Na3CrF6", "space_group": "P2_1/c", "share_of_atoms": 0.37, "formation_energy_eV_per_atom": -3.083, "structure_is_from": "the Materials Project"}, {"formula": "BaF2", "space_group": "Fm-3m", "share_of_atoms": 0.111, "formation_energy_eV_per_atom": -4.197, "structure_is_from": "the Materials Project"}], "energy_above_that_mixture_meV_per_atom": 23}, "notes_on_the_results": {"notes": ["The lowest orders that were compared lie within 1 meV per magnetic atom of each other, so in this method the crystal would order only below about 10 K, if at all, unless other pairs of spins couple more strongly.", "Through its 6 F, Na shares edges with 3 Cr, and corners with 6 Ba. Through its 6 F, Ba shares corners with 6 Na and 6 Cr. Through its 6 F, Cr shares edges with 3 Na, and corners with 6 Ba.", "The crystal lies 29 meV per atom above another structure of this formula, one from the Materials Project in space group Pna2_1. That structure has a formation energy of −3.488 eV per atom and 14.5 Å³ per atom, and is listed with 72 atoms in its primitive cell. On its own mesh of k-points, that structure's gap is 4.2 eV in r²SCAN+U (a full calculation may find another magnetic order, and a gap that differs by about 1 eV).", "The magnetic order is undecided, since the lowest states are too close to rank with confidence.", "The gap depends on the order: in r²SCAN+U and on the same k-points, another state, with opposed spins and no net moment, has a gap that is 0.07 eV wider.", "Occupations of the d shells' natural orbitals, out of 1 for each spin, with U = 1 eV on Cr: Cr, majority 0.97 × 3, 0.24 × 2 and minority 0.20 × 2, 0.09 × 3.", "The band gap is indirect, from L to a point near k = (0.34, 0.31, 0.12). Both edges of the gap belong to the majority spin. The least direct gap within one spin lies at a point near k = (0.32, 0.3, 0.15). Here k is in the reciprocal axes of the conventional cell."]}, "run_times": {"relaxation_and_ground_state": ["The learned potential PET-OMat, first guess at the structure, which DFT may not use (9 atoms): 8 s on 4 vCPUs (Intel Xeon).", "r²SCAN+U single point, 8 runs: from 5 s (9 atoms, 4×4×4 k-mesh, light settings) to 36 s (18 atoms, 32 k-points, spin-polarised, light settings) on 4 vCPUs, summing to 3.2 min.", "r²SCAN+U single point (18 atoms, 196 k-points, spin-polarised): 8 s on 16 vCPUs (AMD EPYC).", "r²SCAN+U relaxation (9 atoms, 80 k-points, spin-polarised, 5 steps): 45 s on 4 vCPUs (Intel Xeon).", "r²SCAN+U single point with band energies (9 atoms, 392 k-points, bands at 68 k-points, spin-polarised): 10 s on 16 vCPUs (AMD EPYC).", "r²SCAN+U single point with band energies, 2 runs (9 atoms, 392 k-points, spin-polarised): 29 s (bands at 19 k-points) and 37 s (bands at 21 k-points) on 4 vCPUs.", "Together these used 26 vCPU-minutes."]}}